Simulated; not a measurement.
{"formula": "MgCoRh2", "space_group": "P4/mmm", "property": "optical response and colour of a metal", "method": {"name": "r²SCAN", "program": "dft", "known_error": "In our tests on 21 metals, its reflectance near 633 nm missed the measured one by 4 percentage points in the median, but by 19 to 28 in copper, TiN and AuAl₂, and in an earlier test by 38 in VN."}, "notes": ["The spectrum is that of independent particles, without local fields or spin–orbit coupling. The free electrons' damping isn't calculated, but taken as 0.1 eV. The transitions between bands are smeared by 0.1 eV, and their lifetimes, which would smooth peaks and dips, are left out.", "A reflectance is a flat surface's at normal incidence, and the colour is that of its mirror reflection in daylight. They and ε are means over polarisations. The film is free-standing and has that mean ε, and the sunlight is AM1.5G. The sphere is far smaller than the wavelength, and a value for a range is a mean over photon energy.", "These are the figures of the magnetic order that is given, and can change much with that order. The plasma energy and colour can be far off if the moments are false.", "The lowest plasmon is taken as the first energy at which ε₁ rises through zero with an ε₂ under 2, or under 5 if that zero is sharp.", "The remaining notes are on the crystal's structure and ground state.", "r²SCAN puts the magnetic metals Cr, Fe and Co too low in energy beside many of their compounds, so one that has been made can seem unstable, most of all where that element is among its competing phases.", "r²SCAN can give a metal moments that are too large, or that the real one lacks, and can choose the wrong order."], "caution": "The crystal's structure or ground state is in some doubt; see the notes after the results.", "structure": {"cell": {"a": 3.019, "c": 6.125}, "sites": [["Mg", "1a", 0, 0, 0], ["Co", "1b", 0, 0, 0.5], ["Rh", "2h", 0.5, 0.5, 0.2697]], "relaxed_in": "r²SCAN", "starting_structure": "a calculated one from the Alexandria database"}, "values": {"unscreened_plasma_energy_of_free_electrons_eV": 4.82, "least_unscreened_plasma_energy_over_polarisations_eV": 4.08, "polarisation_of_plasmon_and_onset": "across c", "lowest_plasmon_eV": null, "interband_onset_eV": null, "reflectance_percent": {"450 nm": 64, "550 nm": 63, "633 nm": 63, "650 nm": 64}, "permittivity_at_633_nm": {"ε1": -6.2, "ε2": 29}, "interband_ε2": {"0.5 eV": 25, "0.75 eV": 24, "1 eV": 34, "1.25 eV": 44, "1.5 eV": 45, "2 eV": 28, "3 eV": 12, "5 eV": 4.9}, "plasmonic_quality_−ε1/ε2_at_633_nm": 0.22, "colour_CIELAB": {"L*": 84, "a*": 0, "b*": -1, "C*": 1}, "sunlight_absorbed_by_an_opaque_piece_percent": 36, "daylight_through_a_10_nm_film_percent": 16, "width_of_hyperbolic_range_eV": 0.0, "absorption_of_a_small_sphere_in_water_um2_per_um3": {"400 to 700 nm": 13, "700 to 1350 nm": 3.4}, "mean_interband_ε2_from_800_to_2500_nm": 34}, "ground_state": {"method": "r²SCAN", "program": "dft", "energy_above_hull_meV_per_atom": 21, "magnetic_order": "ferromagnetic"}, "notes_on_the_results": {"notes": ["The free electrons' plasma energy is 4.82 eV (5.1 across c and 4.1 along c). The plasmon is given for light polarised across c, where the crystal conducts best. That polarisation's ε₁ first rises through zero at 0.89 eV, but with an ε₂ of 30 that is too damped to count as a plasmon. That polarisation has no plasmon up to 24 eV.", "Up to 8 eV, the mean ε₂ of the transitions between bands has a local peak of 46 at 1.4 eV. For light polarised across c, the ε₂ of the transitions between bands is already over 1 at 0.3 eV, the lowest energy that is looked at, so no onset is given.", "At 633 nm, depending on the polarisation, it reflects 65% across c and 61% along c, a contrast of 4 points.", "The absorption of a small sphere of it in water has no strong, clear peak between 0.5 and 5 eV, but rises to 102 μm² per μm³ by 5 eV. The sphere's plasmon needs ε₁ near −3.5 and a small ε₂.", "From 0.57 eV to 0.89 eV, ε₁ is negative for one polarisation and positive for another, and that is the widest of several such stretches. But to count as hyperbolic it has to be larger in size than ε₂ in both, and no such range is 0.05 eV wide. Within that stretch it comes nearest at 0.69 eV, where ε is −24 + 31i across c and 20 + 27i along c.", "The remaining notes are on the crystal's structure and ground state.", "The ground state leaves out spin–orbit coupling, which is strong on Rh, and can change or remove the moments, and with them the order and any gap."]}, "run_times": {"this_property": ["r²SCAN single point with independent-particle optics (4 atoms, 3,872 k-points, 968-point k-mesh for the optics, 67 bands, k·p interpolation between the k-points, spin-polarised): 2.7 min on 4 vCPUs (Intel Xeon)."]}}